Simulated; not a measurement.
{"formula": "Tl2RuCl6", "space_group": "I4/mmm", "property": "altermagnetism and spin splitting", "method": {"name": "r²SCAN+rVV10", "program": "dft", "known_error": "Its classing of a given order agreed with a second analysis for all 137 antiferromagnets in our tests, so it is as sure as the calculated order and structure."}, "notes": ["In the calculated order, spins are opposed in all of the Ru–Ru pairs at 6.77 Å and in none at 6.98 Å. The real crystal's pattern can be another.", "The values leave out spin–orbit coupling.", "The remaining notes are on the crystal's structure and ground state.", "Without a U, the gap in r²SCAN+rVV10 of a compound with moments on an open d shell can be several times too narrow.", "The magnetic orders were compared without spin–orbit coupling, which is strong on Ru, and can change which is lowest.", "r²SCAN+rVV10 can choose the wrong magnetic order, or give one to a crystal that really has none."], "caution": "The crystal's structure or ground state is in some doubt; see the notes after the results.", "values": {"is_altermagnet": false, "largest_spin_moment_within_a_sphere_μB": 1.28}, "structure": {"cell": {"a": 6.977, "c": 9.277}, "sites": [["Tl", "4d", 0, 0.5, 0.25], ["Ru", "2a", 0, 0, 0], ["Cl", "4e", 0, 0, 0.2476], ["Cl", "8h", 0.2378, 0.2378, 0]], "relaxed_in": "r²SCAN+rVV10", "starting_structure": "a calculated one, made by putting other elements into a structure from the Materials Project or the Crystallography Open Database and relaxing it with the learned potential PET-OMat"}, "ground_state": {"method": "r²SCAN+rVV10", "program": "dft", "energy_above_hull_meV_per_atom": 0, "magnetic_order": "antiferromagnetic"}, "notes_on_the_results": {"notes": ["It isn't an altermagnet, since a translation takes one spin's atoms to the other's, which makes the two spins' bands the same at every k-point. None of the orders that were searched is one.", "The remaining notes are on the crystal's structure and ground state.", "The crystal's relaxation began in space group Fm-3m with 9 atoms in the primitive cell, and didn't keep that symmetry.", "Against the structure on which the magnetic orders were first compared, the lowest one's relaxation strains the crystal by up to 3.7% and shifts atoms by up to 0.06 Å."]}}